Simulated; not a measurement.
{"formula": "Ba2Ag2Ga", "space_group": "C2/m", "property": "magnetic ground state among collinear orders", "method": {"name": "r²SCAN", "program": "dft", "known_error": "On metals with no moment on V to Ni or in an f shell in our tests, it told rightly whether a magnet has a net moment or is an antiferromagnet in 4 of 7, gave moments to 7 of 18 that have no magnetic order, and made weak magnets' moments several times too large. Its competing phases and elements may have used any of our builds. Put on one zero, their energies agreed within 0.13 meV per atom in nine of ten, but about one magnetic run in fifty ended in another state."}, "notes": ["The moments are spins alone, and a site's is that within a sphere whose radius is about 0.4 of its atom's shortest bond.", "A label such as Ba1 counts that element's sites, in the structure's order."], "caution": "Some of these results are doubtful; see the notes after them.", "structure": {"cell": {"a": 12.245, "b": 4.725, "c": 12.432, "beta": 115.52}, "sites": [["Ba", "4i", 0.0954, 0, 0.3916], ["Ba", "4i", 0.2993, 0, 0.8617], ["Ag", "4i", 0.0406, 0, 0.9096], ["Ag", "4i", 0.394, 0, 0.3808], ["Ga", "4i", 0.433, 0, 0.1774]], "relaxed_in": "r²SCAN", "starting_structure": "a calculated one from the Alexandria database"}, "values": {"magnetic_order": "antiferromagnetic", "kind_of_order_is_decided_in_this_method": true, "net_moment_μB_per_formula_unit": 0.0, "site_moments_μB": {"Ba1": [0.01, -0.01], "Ba2": [0.04, -0.04], "Ag1": [0.02, -0.02], "Ga": [0.11, -0.11]}, "list_of_orders": [{"order": "the ground state's order (spins opposed in none of the Ga–Ga pairs at 4.73 Å, none at 5.30 Å, none at 5.33 Å and all at 7.46 Å)", "energy_meV_per_magnetic_atom": -3.7}, {"order": "parallel spins", "energy_meV_per_magnetic_atom": 0}, {"order": "spins opposed in none of the Ga–Ga pairs at 4.73 Å, none at 5.30 Å, all at 5.33 Å and none at 7.46 Å", "energy_meV_per_magnetic_atom": 3.0}, {"order": "spins opposed in none of the Ga–Ga pairs at 4.73 Å, all at 5.30 Å, all at 5.33 Å and none at 7.46 Å", "energy_meV_per_magnetic_atom": 4.3}, {"order": "spins opposed in all of the Ga–Ga pairs at 4.73 Å, half at 5.30 Å, none at 5.33 Å and none at 7.46 Å", "energy_meV_per_magnetic_atom": 9.1}]}, "ground_state": {"method": "r²SCAN", "program": "dft", "energy_above_hull_meV_per_atom": 66}, "notes_on_the_results": {"notes": ["By their coarse meshes of k-points, the list's energies can be several meV off.", "Spins are parallel out to 7.12 Å, and opposed in all of the Ga–Ga pairs at 7.46 Å and in none at 8.53 Å. Each spin is spread over several atoms or lies between them. The spin density's absolute value adds up to 0.67 μB per formula unit, and the moments within atomic spheres, without their signs, to 0.19. The state that counts as parallel spins has a net moment of 0.47 μB per formula unit. DFT often gives a metal weak moments that the real one lacks, so this one's may not be real.", "This is the lowest state found from 17 collinear starts. The list's distances and energies, per Ga, are from rougher runs with fewer k-points, on the structure relaxed from parallel spins. With the full k-points, and relaxed only where that promised a gain, this state lies 3.0 meV per Ga below parallel spins. Relaxing this order promised next to no gain, so its structure is the one to which the parallel start relaxed. Most of the moment lies outside the spheres of the atoms that count as magnetic, so these energies aren't couplings between those atoms' spins. The list leaves out the starts that lost their opposed spins, or that were compared only on other k-points, and some higher states. On the structure relaxed from parallel spins, this order lies 3.0 meV per Ga below them with the full k-points, and 2.6 below them with a finer mesh."]}}